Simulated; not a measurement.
{"formula": "GaBF4", "space_group": "Pnma", "property": "Bader charges", "method": {"name": "r²SCAN, with Bader's analysis of the density", "program": "our DFT code", "known_error": "In our tests on over 100 crystals, our DFT code's and VASP's mean charges of an element differed by 0.01 e in the median, and by about 0.3 e at most, in perchlorates, where our DFT code's match a calculation with all the electrons."}, "notes": ["A Bader charge is not an oxidation state: in a salt it's usually smaller, and in an alloy it also counts how the atoms share the space.", "Our own script averages the atoms' charges, and gives any maximum of the density on a bond between two like atoms of a non-metal or metalloid to those atoms.", "The remaining notes are on the crystal's structure and ground state.", "The gap of a halide in r²SCAN is typically 25 to 35% too narrow, by our tests."], "values": {"mean_charges_e": {"Ga": 0.95, "B": 2.52, "F": -0.87}, "mean_basin_volumes_Å3": {"Ga": 22.5, "B": 1.0, "F": 15.0}}, "structure": {"cell": {"a": 8.698, "b": 5.434, "c": 7.098}, "sites": [["Ga", "4c", 0.1929, 0.25, 0.1842], ["B", "4c", 0.076, 0.25, 0.6778], ["F", "4c", 0.1923, 0.25, 0.5396], ["F", "4c", 0.4312, 0.25, 0.9039], ["F", "8d", 0.0943, 0.0388, 0.791]], "relaxed_in": "r²SCAN", "starting_structure": "a calculated one from the Alexandria database"}, "ground_state": {"method": "r²SCAN", "program": "our DFT code", "energy_above_hull_meV_per_atom": 11, "magnetic_order": "none"}, "run_times": {"this_property": ["Our DFT code, r²SCAN single point with Bader charges (24 atoms, 120 k-points): 11 s on 16 vCPUs (AMD EPYC)."]}}